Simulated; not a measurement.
{"formula": "Cs5GaBr6", "space_group": "C2/m", "property": "electric field gradients and quadrupole couplings", "method": {"name": "r²SCAN+rVV10", "program": "dft", "known_error": "In our tests on 74 crystals, 83 quadrupole couplings of various elements lay typically 10% from the measured ones, and within 25% four times in five, though small ones can be far off."}, "notes": ["The gradients are for atoms at rest. Vzz is the tensor's principal value of largest size. A coupling is the size of eQVzz/h, for the isotope's tabulated quadrupole moment Q (Stone, IAEA, INDC(NDS)-0833, 2021). A site's number counts its element's sites in the structure's order.", "The remaining notes are on the crystal's structure and ground state.", "The gap of a halide in r²SCAN+rVV10 is typically 25 to 35% too narrow, by our tests."], "structure": {"cell": {"a": 8.655, "b": 14.95, "c": 8.624, "beta": 109.61}, "sites": [["Cs", "2a", 0, 0, 0], ["Cs", "4g", 0, 0.3266, 0], ["Cs", "4h", 0, 0.1645, 0.5], ["Ga", "2d", 0, 0.5, 0.5], ["Br", "4i", 0.2739, 0, 0.7405], ["Br", "8j", 0.2304, 0.3461, 0.7324]], "relaxed_in": "r²SCAN+rVV10", "starting_structure": "a calculated one from the Alexandria database"}, "values": {"sites": {"Cs1": {"Vzz_1e21_V_per_m2": -6.35, "asymmetry": 0.44, "isotope": "133Cs", "quadrupole_coupling_size_MHz": 0.527, "highest_NQR_line_MHz": 0.111}, "Cs2": {"Vzz_1e21_V_per_m2": -3.24, "asymmetry": 0.63, "isotope": "133Cs", "quadrupole_coupling_size_MHz": 0.269, "highest_NQR_line_MHz": 0.055}, "Cs3": {"Vzz_1e21_V_per_m2": 3.53, "asymmetry": 0.16, "isotope": "133Cs", "quadrupole_coupling_size_MHz": 0.293, "highest_NQR_line_MHz": 0.063}, "Ga": {"Vzz_1e21_V_per_m2": 0.23, "asymmetry": 0.17, "isotope": "69Ga", "quadrupole_coupling_size_MHz": 0.947, "highest_NQR_line_MHz": 0.476}, "Br1": {"Vzz_1e21_V_per_m2": 5.23, "asymmetry": 0.23, "Vzz_axis": "towards a neighbouring Ga", "isotope": "79Br", "quadrupole_coupling_size_MHz": 39.0, "highest_NQR_line_MHz": 19.7}, "Br2": {"Vzz_1e21_V_per_m2": 5.32, "asymmetry": 0.14, "Vzz_axis": "towards a neighbouring Ga", "isotope": "79Br", "quadrupole_coupling_size_MHz": 39.7, "highest_NQR_line_MHz": 19.9}}}, "ground_state": {"method": "r²SCAN+rVV10", "program": "dft", "energy_above_hull_meV_per_atom": 103, "magnetic_order": "none"}, "notes_on_the_results": {"notes": ["By Löwdin's projections, Br1's p orbital along the axis of Vzz holds 1.79 electrons, and the two across it 1.82 each on average; Br2's p orbital along the axis of Vzz holds 1.78 electrons, and the two across it 1.82 each on average. These counts move charge from anions to cations, so they compare only between sites with like neighbours, and to about 0.03 electron. In our tests an imbalance of under 0.2 electron followed the gradient poorly."]}, "run_times": {"this_property": ["r²SCAN+rVV10 single point with electric field gradients (12 atoms, 100 k-points): 11 s on 16 vCPUs (Intel Xeon).", "r²SCAN+rVV10 single point (12 atoms, 100 k-points): 11 s on 16 vCPUs (Intel Xeon).", "Together these used 5.9 vCPU-minutes."]}}